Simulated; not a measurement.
{"step": "BC* → B* + C*", "face": "γ-TiAl(110)", "about": "Part of a survey of atoms and small clusters of C, B, Si and P, some with N or O, which a precursor or co-reactant might leave in the thermal atomic layer deposition of TiAl on itself. The slab was cut from the crystal at rev-vdW-DF2's lattice (a = 2.808, c = 4.064 Å), and is 8.4 Å thick, with its lowest 57% of atoms held and Al outermost. Its indices are those of the usual four-atom cell, whose a is √2 times that one. In rev-vdW-DF2 it had the lowest surface energy, by only 1 to 3%, of 8 endings of 5 low-index faces that aren't polar, each in its smallest cell, at chemical potentials midway between those of the film's equilibria with its two neighbouring solids. In rev-vdW-DF2's tests of this slab with Cl, CO and an adatom, a finer k-mesh than the energies' moved an energy of adsorption by up to 0.02 eV (1.3%), a wider cell (where the site was the same) by 0.02 eV (1.4%), and more held layers by 0.09 eV (6.0%), where the percentages are of those energies' mean size. The film is taken to be this form of the crystal, though it may grow in another, or be amorphous. The clean slab has no moment in rev-vdW-DF2, but r²SCAN+rVV10 has a magnetic state that is 5 meV an atom lower, which isn't used.", "method": "Plane-wave PAW DFT in our DFT code. rev-vdW-DF2 made the structures and vibrations, from starts that learned potentials proposed, and r²SCAN+rVV10, optB88-vdW and RPBE are single points on those structures. optB88-vdW is close kin to rev-vdW-DF2, so their agreement shows little, and RPBE has no dispersion, so it binds large fragments too weakly. A star marks what is adsorbed. Each fragment is alone in its cell on a clean face, where a film that grows is crowded and rough. Energies are electronic, with no zero-point energy unless they say so. The slab is Al48Ti36, with its lowest 48 atoms held, in a cell of 1.37 nm² by 22.5 Å, with a dipole correction. Its k-mesh is 2×2 shifted for structures and 3×3 for energies, which are extrapolated from a Gaussian smearing of 0.2 eV. Each energy had a search for lower electronic states. rev-vdW-DF2's also tested for a magnet, and the other methods have spin only where it found one. Wavenumbers are with the slab held still, so by the reduced mass the stretch of a bond to one of its atoms is too low, by up to about half where that atom is much the lighter. Reactants and products are each at their lowest found, and apart, from runs that aren't among those timed here. Atoms count as bonded within 1.22 times the sum of their covalent radii plus 0.1 Å, and hollows of different stacking aren't told apart.", "search": "The learned potential PET-MAD began 18 scans and 40 guesses with the bonds half made, and refined the lowest, which it also tried at 24 other places. Another learned potential climbed from 32 copies of the lowest tops. DFT tried 1 of the lowest paths, and a lower one may exist. Moves between sites and conformers are taken to be faster than the step. One calculator jumped between all these structures, which is the likely cause of any warning on its trajectory's energy.", "known_errors": ["Against 15 barriers of small molecules on Ru, Rh, Ir and NiAl, derived from measurements (three are those of functionals that match molecular beams, one of them RPBE), the mean absolute error was 0.41 eV (46% of the mean size) in rev-vdW-DF2, 0.50 (55%) in r²SCAN+rVV10, 0.35 (39%) in optB88-vdW and 0.16 (18%) in RPBE. On average rev-vdW-DF2 put the 7 from the gas 0.56 eV (77%) too low, the 5 splittings on the surface 0.29 eV (31%) too low and the 3 recombinations 0.28 eV (22%) too high. In rev-vdW-DF2, 29 differences between them of over 0.2 eV (0.87 on average) were 58% off, and 86% had the right sign. So rev-vdW-DF2 missed our pass mark (0.2 eV and 25%, with differences under 50% off and 85% right in sign). RPBE met it. Trends between faces are barely tested. No measured case had a halogen, a precursor or a large ligand, or was on Mo or a silicide.", "No measured case had B, Si, P, a bare cluster or a C–C scission, and the error in an energy of formation grows with each atom.", "A random 162 steps were searched again on PET-MAD alone, about three times as hard and from another seed. In rev-vdW-DF2 its top was over 0.1 eV lower (about 14% of a typical barrier) in 24, and that much higher in 11. Only 10 of the lower ones were converged saddles that lead to the products, and those were at most 0.5 eV lower.", "As a test of the program alone, VASP made r²SCAN+rVV10 single points on the same structures for 1099 steps of smaller fragments without spin. Its barriers differed from our DFT code's by a mean 0.004 eV (0.6% of their mean size), and by at most 0.03."], "outcome": "The top is a saddle that was converged on DFT's forces, with a negative curvature along its mode. DFT relaxations from its two sides gave the structures before and after it. Those could stop at 0.05 eV/Å, so either may be a shelf and no true minimum.", "top_above_the_reactants_eV": {"rev-vdW-DF2": 1.25, "r²SCAN+rVV10": 1.27, "optB88-vdW": 1.22, "RPBE": 1.34, "range": "0.12 eV, 9% of their mean size (0.05 eV without RPBE)"}, "reaction_energy_eV": {"rev-vdW-DF2": 0.54, "r²SCAN+rVV10": 0.43, "optB88-vdW": 0.51, "RPBE": 0.63, "range": "0.20 eV, 38% of their mean size (0.11 eV without RPBE)", "signs": "agree"}, "rates": {"about": "By transition-state theory, at kT/h over the highest in free energy of the top and the two sides, with no tunnelling, diffusion or count of equivalent paths. Where two fragments meet, a constant is per site, and is to be multiplied by both coverages. The adsorbate's atoms vibrate harmonically on a rigid slab, with imaginary modes and those under 50 cm⁻¹ raised to that, which understates the entropy of what is loosely bound.", "°C": [200, 300, 400], "forward": {"rev-vdW-DF2_zero_point_change_to_the_top_eV": -0.05, "rev-vdW-DF2_prefactor_over_the_top_at_300_°C_per_s": "9.2e+12", "log10_rate_constant_per_s": {"rev-vdW-DF2": [0.1, 2.4, 4.0], "r²SCAN+rVV10": [-0.1, 2.2, 3.9], "optB88-vdW": [0.4, 2.7, 4.2], "RPBE": [-0.9, 1.6, 3.3], "range": [1.3, 1.1, 0.9], "range_without_RPBE": [0.5, 0.5, 0.3]}}, "backward": {"rev-vdW-DF2_zero_point_change_to_the_top_eV": -0.05, "rev-vdW-DF2_prefactor_over_the_top_at_300_°C_per_s": "1.1e+13", "log10_rate_constant_per_s": {"rev-vdW-DF2": [5.9, 7.2, 8.1], "r²SCAN+rVV10": [4.6, 6.1, 7.2], "optB88-vdW": [5.9, 7.2, 8.1], "RPBE": [5.9, 7.2, 8.1], "range": [1.3, 1.1, 0.9], "range_without_RPBE": [1.3, 1.1, 0.9]}}}, "in_rev-vdW-DF2": {"apart": {"BC*": "B to 2 Al and 2 Ti; C to 2 Al and 2 Ti", "B*": "B to 2 Al and 2 Ti", "C*": "C to 2 Al and 2 Ti"}, "along_the_path": {"before": {"eV_against_the_top_on_the_structures_mesh": -1.24, "parting_B1–C2_Å": 1.56, "bonded": "B to 2 Al and 2 Ti; C to 2 Al and 2 Ti"}, "top": {"eV_against_the_top_on_the_structures_mesh": 0.0, "parting_B1–C2_Å": 2.64, "bonded": "B to 2 Al and 2 Ti; C to 2 Al and 2 Ti"}, "after": {"eV_against_the_top_on_the_structures_mesh": -0.36, "parting_B1–C2_Å": 3.35, "bonded": "B to 2 Al and 2 Ti; C to 2 Al and 2 Ti"}}, "at_the_top": {"bonds_to_the_slab_Å": {"B1–Al(s)": [2.15, 2.15], "B1–Ti(s)": [2.19, 2.25], "C2–Ti(s)": [1.99, 2.01], "C2–Al(s)": [2.03, 2.03]}, "bader_charge_e": -3.78, "bader_charges_e": {"B1": -1.7, "C2": -2.08}, "work_function_eV": {"clean": 4.29, "with_it": 4.32}, "d_band_centre_of_the_bonded_atoms_when_clean_eV": 1.13, "largest_move_of_a_slab_atom_Å": 0.18, "wavenumbers_cm-1": "115i 345 422 439 498 553", "structure_Å": "B1 0.00 0.00 0.36; C2 0.01 -2.61 0.00; Ti(s) 0.00 -1.27 -1.50; Ti(s) 0.02 1.47 -1.26; Al(s) -2.13 0.14 0.13; Al(s) 2.14 0.12 0.13; Ti(s) 0.00 -4.19 -1.21; Al(s) -2.02 -2.69 0.09; Al(s) 2.03 -2.70 0.09"}}, "run_times": ["a search for a fragment's poses with the learned potential PET-MAD (86 atoms): 177 s on 16 vCPUs (Intel Xeon).", "a search for a step's saddles with the learned potential PET-MAD (86 atoms): 841 s on 16 vCPUs (AMD EPYC).", "rev-vdW-DF2 search for a saddle and its ends in our DFT code, with the learned potential PET-MAD choosing the steps (86 atoms): 328 s on 16 vCPUs (AMD EPYC).", "rev-vdW-DF2 relaxation of a slab in our DFT code (84 atoms): 24 s on 16 vCPUs (AMD EPYC).", "rev-vdW-DF2 single point on a slab in our DFT code, with a search for lower electronic states, 3 runs (84 to 86 atoms): 16 to 852 s each on 16 vCPUs (AMD EPYC, Intel Xeon).", "r²SCAN+rVV10 single point on a slab in our DFT code, with a search for lower electronic states, 2 runs (84 to 86 atoms): 80 to 234 s each on 16 vCPUs (AMD EPYC).", "optB88-vdW single point on a slab in our DFT code, with a search for lower electronic states, 2 runs (84 to 86 atoms): 35 to 40 s each on 16 vCPUs (AMD EPYC).", "RPBE single point on a slab in our DFT code, with a search for lower electronic states, 2 runs (84 to 86 atoms): 23 to 99 s each on 16 vCPUs (AMD EPYC, Intel Xeon).", "searches for saddles and their ends with a learned potential, and not DFT (86 atoms): 6 s on one shared H100.", "rev-vdW-DF2 force constants of an adsorbate by finite differences in our DFT code (86 atoms): 196 s on 16 vCPUs (Intel Xeon)."]}